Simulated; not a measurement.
{"formula": "KV(SO4)2", "space_group": "R-3", "property": "magnetocrystalline anisotropy and orbital moments", "method": {"name": "r²SCAN with spin–orbit coupling, in the projected form, by second variation", "program": "dft", "known_error": "Our tests hardly cover such a crystal, and so don't give its error. r²SCAN has no unique form for spins that can tilt. On 60 random magnets with small cells, in the DFT code but with older PAW data and coarser k-meshes, the spin–orbit part in its multicollinear form, which we trust less, differed from the projected form's by a median of 21%, and had the other sign for 6. In the projected form, second variation came within 10% of self-consistent runs for 56 of the 58 of those that had both."}, "notes": ["These values belong to the calculated collinear order, which may well not be the real one, and another order would have others.", "The anisotropy is for 0 K, and includes the dipolar energy. We haven't tested the orbital moments against measurements.", "The remaining notes are on the crystal's structure and ground state.", "In our tests on oxides, the gap in r²SCAN with a U missed measured ones by 0.5 eV on average, and was about as often too wide as too narrow.", "r²SCAN+U can choose the wrong magnetic order, or give one to a crystal that really has none."], "caution": "Some of these results are doubtful; see the notes after them.", "values": {"anisotropy_constant_MJ_per_m3": -0.11, "anisotropy_energy_meV_per_magnetic_atom": -0.11, "easy_plane_at_right_angles_to": "c", "direction_is_clear_of_the_known_error": null, "spin_magnetisation_T": 0.15, "orbital_moments_μB": {"spins along c": {"V": -0.027}, "spins along a": {"V": -0.033}}}, "structure": {"cell": {"a": 4.805, "c": 23.699}, "sites": [["K", "3a", 0, 0, 0], ["V", "3b", 0, 0, 0.5], ["S", "6c", 0, 0, 0.2381], ["O", "6c", 0, 0, 0.2993], ["O", "18f", 0.0287, 0.3902, 0.8834]], "relaxed_in": "r²SCAN+U (U = 1 eV on V)", "starting_structure": "a calculated one from the Materials Project"}, "ground_state": {"method": "r²SCAN+U", "program": "dft", "energy_above_hull_meV_per_atom": 0, "magnetic_order": "ferromagnetic", "kind_of_order_is_decided_in_this_method": false}, "notes_on_the_results": {"notes": ["These values may be far off, even in sign, since it is an insulator whose V has 2 of one spin's d orbitals, and none of the other's, over 80% full.", "Spin–orbit coupling is added to the collinear state by second variation. In r²SCAN the spin moments within atomic spheres are V 1.57 μB. This calculation leaves out the U, so its moments and gap differ from the ground state's. Without spin–orbit coupling, and on a rough k-mesh, the gap is about 1.1 eV.", "The spins come out lying in the plane at right angles to c. Along c they cost 0.111 meV per magnetic atom more, so K = −0.113 MJ/m³. In our tests on insulators semilocal functionals have missed by as much as this K, so which direction is easiest is in some doubt.", "In meV per magnetic atom, the energy along a less that along c is made of −0.103 from spin–orbit coupling in second variation and −0.008 from the dipolar fields between the atoms (without a sample's shape). Half the change in each element's spin–orbit energy is K +0.000, V −0.100, S +0.002, O −0.004. That splits what two elements cause together equally between them, and would add up to the first part if second order were exact.", "Orbital moments are means over a site's atoms, projected on orthogonalised (Löwdin) atomic orbitals, in second variation, and positive where parallel to the atom's spin.", "The anisotropy field 2|K|/M would be 1.92 T, but no field, magnetic hardness or energy product is given as a value where μ₀M is under 0.2 T.", "The dipolar part is summed over the spin density of the run without spin–orbit coupling. It leaves out each atom's field on itself, taking an atom to be all the points that lie nearest to it. With touching spheres as the atoms, it would be −0.012 meV per magnetic atom, in place of −0.008.", "In its projected form, r²SCAN sees the spin density only along the direction that is being tested, so a tilt of the spins away from that direction has no exchange field.", "The finest k-mesh has 512 points, with a smearing of 0.05 eV. The directions are compared by their free energies at that smearing. The PAW data and the cutoff, of 594 eV, are the defaults of the DFT code.", "The remaining notes are on the crystal's structure and ground state.", "The magnetic order is undecided, since the lowest states are too close to rank with confidence."]}, "run_times": {"this_property": ["r²SCAN single point (12 atoms, 64 k-points, spin-polarised): 12 s on 4 vCPUs (Intel Xeon).", "NumPy and SciPy, dipolar sum over the spin density: 10 s on 4 vCPUs (Intel Xeon).", "r²SCAN single point with force-theorem magnetic anisotropy, continued from the converged state, 2 runs (12 atoms, 64 k-points, spin-polarised): 26 s and 90 s (512-point k-mesh for the non-self-consistent bands) on 4 vCPUs (Intel Xeon).", "Together these used 9.2 vCPU-minutes."]}}